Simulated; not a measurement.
{"material": "amorphous SiO₂/largely crystalline HfO₂ with an oxide layer of 50% Be and 50% Zr", "family": "dipole layers between amorphous silica and largely crystalline hafnia", "design": {"dopant": "Zr", "codopant": "Be", "share": 50}, "added_cations_1e14_per_cm2": {"Be": 3.63, "Zr": 3.63}, "method": "Learned potentials made this structure. NEP89 quenched the two films, and PET-MAD relaxed them, and then, with every mass set to 25 u, melted the middle of the stack at 5000 K, held it at 3200 K for 4.5 ps, cooled it to 1400 K in 9 ps and then to 100 K, and relaxed it. r²SCAN at 500 eV (PAW, Γ point, dipole correction) then relaxed it for up to 12 steps, towards 0.12 eV/Å. Atoms tagged 0 stayed where the potentials put them, and those tagged 2 moved as one body. The undoped stacks' and crystalline oxides' values were calculated beforehand in the DFT code, with the same PAW files. A threshold shift is the vacuum step of a blank, which is the same stack with a layer of HfO₂, less this stack's.", "check_against_measurements": "This method missed its check: for six elements, differences between mean shifts were 0.32 V off, where 0.25 was allowed and predicting no change gives 0.44. That supports a large change's direction, and not its size. The other quantities are unchecked. No measured shift was compared for Be. No measured shift was compared for Zr.", "limits": "There is no silicon channel, gate metal or fixed charge, and the layer was put at the interface by hand. The potentials have no explicit long-range electrostatics. PET-MAD's energies favour large dipoles more than r²SCAN's do, so it probably exaggerates differences between layers. The slab's free faces can set its gap. The melt's height is fixed by an assumed volume for each oxide, which the added thickness mostly repeats.", "note": "This is one small glass. Its step scatters from glass to glass by 0.6 to 1.2 V, depending on the layer, so only the mean of many is a prediction. A state's shares are as the DFT code divides it among the atoms, and another division would give other shares.", "zero_of_the_shifts": "The blank only adds HfO₂ to HfO₂, which should shift nothing, yet its vacuum step lies 0.26 ± 0.05 V from that of the stack with no layer, for an unknown cause. So the zero of these shifts is unsure by about that much, and those from the blank were mostly more negative than the measured ones.", "threshold_shift_of_all_cells_V": {"mean": 0.034, "standard_error": 0.067, "cells": 128, "mean_from_the_stack_with_no_layer": 0.299}, "r2SCAN": {"vacuum_step_hafnia_less_silica_eV": -1.759, "slab_gap_eV": 4.068, "highest_filled_state_shares": {"Si": 0.0, "O": 0.93, "Hf": 0.04, "Be": 0.02, "Zr": 0.01}, "lowest_empty_state_shares": {"Si": 0.0, "O": 0.39, "Hf": 0.55, "Be": 0.0, "Zr": 0.05}, "threshold_shift_V": 0.354, "largest_force_left_eV_per_angstrom": 0.102, "dopants": {"Be": {"effective_coordination_number": 2.85, "oxygen_bond_angstrom": 1.551, "share_of_its_oxygens_on_Si": 0.55, "share_of_its_oxygens_on_Hf": 0.64}, "Zr": {"effective_coordination_number": 5.08, "oxygen_bond_angstrom": 2.062, "share_of_its_oxygens_on_Si": 0.38, "share_of_its_oxygens_on_Hf": 0.67}}, "Si_O_Si_bridges": 42, "oxygens_on_one_Si": 12, "O_O_bonds": 0}, "structure_from_the_learned_potentials": {"cell_angstrom": [10.5, 10.5, 28.0], "elements": "Si O Si O O Si Si O Si O O O O Si O Si O O O O Si O Si O O Si Si Si O O O O Si O O Si O O O Si O O O Si O Si O O O O O O O Si Si O O O O O O O Si Si Si O Si O O Si O O O Hf O O O Hf Hf O Hf O O O O O O O O O O Hf O O O Hf O O O Hf O O O O O Hf O O O Hf O Hf O Hf Hf O Hf O O O O O Hf Hf O Hf Hf O O O Hf O Hf Hf O O Hf O O O Hf O Hf Hf Be O O O O Zr O O Be Be O Zr O O O Zr Zr O Be O", "tags": "00001100011011111111101000011110101011010100110101001100111000000000110012211121221212212221111111212211222122122122121112221111221221122122211111111111111111111111", "positions_angstrom": [[4.75, 7.036, 8.466], [2.42, 5.132, 5.72], [0.911, 1.338, 5.985], [9.968, 1.146, 5.216], [8.18, 0.492, 11.774], [7.177, 5.506, 9.134], [4.015, 5.354, 6.098], [6.361, 6.863, 8.676], [9.177, 10.267, 5.649], [9.852, 0.739, 9.724], [5.51, 0.712, 11.701], [8.077, 5.046, 7.819], [2.053, 3.69, 12.721], [4.133, 0.688, 10.814], [6.27, 4.425, 9.876], [2.346, 7.407, 13.46], [2.611, 4.35, 10.259], [10.346, 6.232, 11.784], [4.533, 0.736, 9.234], [1.86, 8.824, 9.536], [1.61, 4.833, 9.124], [4.184, 5.686, 7.707], [3.004, 8.38, 10.606], [8.884, 2.545, 7.931], [4.571, 6.675, 5.31], [6.017, 2.934, 6.073], [1.333, 4.062, 6.314], [6.916, 1.385, 11.284], [2.479, 7.502, 11.875], [6.855, 5.917, 17.314], [3.509, 9.767, 11.224], [9.097, 10.41, 7.289], [10.204, 6.156, 13.366], [2.568, 8.235, 5.329], [3.147, 1.901, 11.153], [8.727, 3.839, 6.958], [10.095, 7.49, 9.463], [6.974, 1.388, 9.652], [7.56, 3.459, 5.868], [9.794, 6.115, 10.274], [10.188, 4.301, 6.32], [6.95, 2.825, 12.095], [1.618, 2.688, 5.479], [0.97, 7.788, 8.682], [1.827, 6.395, 8.722], [9.792, 0.578, 11.323], [4.386, 8.223, 7.406], [10.199, 9.66, 11.977], [6.209, 0.022, 7.325], [10.404, 1.813, 12.148], [0.701, 8.116, 7.147], [10.209, 9.089, 5.128], [0.048, 4.827, 9.62], [3.147, 3.506, 11.539], [6.171, 10.5, 5.695], [0.667, 1.459, 7.585], [8.215, 5.962, 10.313], [9.701, 4.651, 13.79], [4.139, 7.479, 9.896], [5.818, 1.536, 5.233], [7.659, 10.104, 5.119], [1.819, 3.884, 7.835], [4.148, 8.184, 5.783], [5.887, 1.155, 8.434], [1.2, 8.951, 5.843], [4.926, 4.071, 5.68], [9.696, 1.158, 8.175], [5.078, 9.391, 5.193], [9.325, 7.375, 13.898], [8.77, 4.157, 15.141], [1.77, 10.483, 5.855], [5.759, 2.565, 7.644], [6.758, 7.875, 19.22], [4.292, 2.534, 22.457], [0.291, 9.538, 20.869], [7.08, 4.243, 19.348], [1.52, 1.224, 14.644], [0.849, 2.512, 18.696], [6.958, 7.784, 21.354], [9.561, 10.219, 15.114], [4.294, 6.033, 22.456], [3.148, 0.785, 22.879], [4.504, 6.142, 16.505], [5.591, 7.782, 22.826], [1.658, 5.967, 17.026], [0.294, 6.036, 20.868], [5.542, 9.536, 20.87], [7.184, 4.023, 14.676], [0.339, 4.284, 22.823], [8.068, 2.534, 21.065], [8.07, 6.034, 21.063], [8.249, 2.824, 18.833], [8.452, 9.798, 17.955], [6.537, 10.49, 16.587], [1.764, 4.29, 19.327], [0.616, 5.852, 18.664], [6.978, 1.043, 19.262], [1.46, 7.804, 19.255], [8.398, 4.284, 22.876], [5.812, 4.152, 16.535], [5.539, 2.535, 20.87], [3.15, 7.785, 22.878], [4.235, 3.889, 15.313], [4.353, 8.28, 18.385], [0.288, 2.533, 20.866], [9.543, 2.533, 22.453], [3.147, 4.285, 22.881], [1.727, 3.574, 15.404], [5.589, 4.283, 22.826], [9.546, 9.533, 22.457], [4.341, 0.378, 18.862], [9.543, 6.033, 22.454], [0.342, 0.785, 22.825], [3.244, 2.067, 15.742], [1.707, 4.284, 21.353], [2.82, 9.535, 21.066], [8.329, 1.012, 16.272], [5.542, 6.034, 20.869], [9.412, 7.005, 18.245], [2.799, 0.024, 16.618], [9.873, 4.072, 18.684], [8.4, 0.786, 22.881], [4.294, 9.534, 22.455], [6.957, 0.784, 21.355], [0.74, 9.294, 17.379], [9.933, 8.895, 18.778], [2.764, 9.601, 18.421], [4.297, 1.097, 14.419], [2.817, 2.535, 21.068], [2.821, 6.033, 21.066], [5.365, 6.464, 18.565], [5.59, 0.786, 22.828], [1.706, 0.784, 21.351], [2.725, 5.293, 15.548], [9.765, 1.614, 17.798], [8.069, 9.535, 21.072], [1.708, 7.784, 21.352], [1.572, 0.651, 19.297], [8.4, 7.781, 22.88], [0.341, 7.786, 22.824], [6.956, 4.284, 21.352], [7.501, 2.839, 16.995], [5.709, 10.28, 14.718], [4.368, 2.451, 18.84], [8.396, 6.104, 17.318], [4.762, 4.437, 18.39], [2.631, 2.486, 17.772], [9.074, 5.259, 16.235], [1.258, 6.225, 13.947], [6.197, 9.759, 18.513], [3.592, 6.749, 14.262], [4.893, 8.703, 15.463], [5.936, 3.938, 11.267], [4.547, 7.295, 15.438], [6.925, 9.206, 13.512], [1.162, 9.982, 15.498], [1.81, 8.74, 14.157], [9.451, 2.665, 15.178], [7.222, 1.358, 14.506], [0.62, 2.793, 13.739], [8.823, 9.255, 13.433], [5.033, 2.266, 17.016], [7.015, 2.696, 13.74], [4.602, 3.982, 11.95]]}, "structure_after_r2SCAN": {"cell_angstrom": [10.5, 10.5, 28.0], "elements": "Si O Si O O Si Si O Si O O O O Si O Si O O O O Si O Si O O Si Si Si O O O O Si O O Si O O O Si O O O Si O Si O O O O O O O Si Si O O O O O O O Si Si Si O Si O O Si O O O Hf O O O Hf Hf O Hf O O O O O O O O O O Hf O O O Hf O O O Hf O O O O O Hf O O O Hf O Hf O Hf Hf O Hf O O O O O Hf Hf O Hf Hf O O O Hf O Hf Hf O O Hf O O O Hf O Hf Hf Be O O O O Zr O O Be Be O Zr O O O Zr Zr O Be O", "tags": "00001100011011111111101000011110101011010100110101001100111000000000110012211121221212212221111111212211222122122122121112221111221221122122211111111111111111111111", "positions_angstrom": [[4.75, 7.036, 8.466], [2.42, 5.132, 5.72], [0.911, 1.338, 5.985], [9.968, 1.146, 5.216], [8.202, 0.527, 11.763], [7.17, 5.501, 9.116], [4.015, 5.354, 6.098], [6.361, 6.863, 8.676], [9.177, 10.267, 5.649], [9.854, 0.727, 9.709], [5.523, 0.735, 11.694], [8.077, 5.046, 7.819], [2.094, 3.795, 12.722], [4.131, 0.726, 10.82], [6.251, 4.413, 9.816], [2.303, 7.468, 13.348], [2.642, 4.372, 10.243], [10.33, 6.339, 11.73], [4.531, 0.768, 9.243], [1.856, 8.862, 9.488], [1.619, 4.837, 9.123], [4.184, 5.686, 7.707], [3.001, 8.428, 10.556], [8.884, 2.545, 7.931], [4.571, 6.675, 5.31], [6.017, 2.934, 6.073], [1.333, 4.062, 6.314], [6.931, 1.392, 11.248], [2.408, 7.527, 11.766], [6.781, 6.045, 17.108], [3.498, 9.802, 11.215], [9.097, 10.41, 7.289], [10.154, 6.245, 13.301], [2.568, 8.235, 5.329], [3.159, 1.944, 11.177], [8.727, 3.839, 6.958], [10.068, 7.479, 9.403], [6.994, 1.358, 9.628], [7.56, 3.459, 5.868], [9.778, 6.119, 10.237], [10.188, 4.301, 6.32], [6.972, 2.861, 11.992], [1.618, 2.688, 5.479], [0.97, 7.788, 8.682], [1.834, 6.404, 8.736], [9.818, 0.624, 11.307], [4.386, 8.223, 7.406], [10.244, 9.733, 11.988], [6.209, 0.022, 7.325], [10.406, 1.917, 12.048], [0.701, 8.116, 7.147], [10.209, 9.089, 5.128], [0.059, 4.824, 9.632], [3.176, 3.554, 11.537], [6.171, 10.5, 5.695], [0.667, 1.459, 7.585], [8.204, 5.936, 10.305], [9.64, 4.735, 13.671], [4.15, 7.518, 9.885], [5.818, 1.536, 5.233], [7.659, 10.104, 5.119], [1.819, 3.884, 7.835], [4.148, 8.184, 5.783], [5.887, 1.155, 8.434], [1.2, 8.951, 5.843], [4.926, 4.071, 5.68], [9.696, 1.158, 8.175], [5.078, 9.391, 5.193], [9.268, 7.441, 13.858], [8.706, 4.233, 15.014], [1.77, 10.483, 5.855], [5.759, 2.565, 7.644], [6.687, 8.01, 19.024], [4.211, 2.676, 22.259], [0.211, 9.679, 20.671], [7.032, 4.398, 19.15], [1.464, 1.329, 14.508], [0.783, 2.651, 18.494], [6.877, 7.926, 21.156], [9.493, 10.309, 14.989], [4.214, 6.174, 22.258], [3.068, 0.926, 22.681], [4.42, 6.257, 16.354], [5.51, 7.924, 22.628], [1.594, 6.122, 16.845], [0.213, 6.178, 20.67], [5.461, 9.678, 20.672], [7.13, 4.109, 14.517], [0.258, 4.426, 22.625], [7.987, 2.676, 20.867], [7.989, 6.176, 20.865], [8.184, 2.966, 18.649], [8.374, 9.938, 17.758], [6.434, 10.573, 16.411], [1.692, 4.437, 19.132], [0.532, 5.985, 18.464], [6.896, 1.177, 19.067], [1.369, 7.936, 19.066], [8.317, 4.426, 22.678], [5.752, 4.251, 16.366], [5.458, 2.677, 20.672], [3.069, 7.927, 22.68], [4.163, 3.984, 15.169], [4.26, 8.395, 18.208], [0.208, 2.675, 20.668], [9.463, 2.675, 22.255], [3.067, 4.426, 22.683], [1.626, 3.671, 15.347], [5.509, 4.425, 22.628], [9.466, 9.675, 22.259], [4.253, 0.498, 18.697], [9.462, 6.175, 22.256], [0.261, 0.927, 22.628], [3.183, 2.159, 15.599], [1.626, 4.426, 21.155], [2.739, 9.677, 20.868], [8.25, 1.084, 16.136], [5.462, 6.175, 20.671], [9.327, 7.139, 18.036], [2.731, 0.131, 16.458], [9.81, 4.211, 18.497], [8.32, 0.928, 22.683], [4.213, 9.676, 22.257], [6.876, 0.926, 21.157], [0.654, 9.446, 17.214], [9.84, 9.028, 18.587], [2.684, 9.722, 18.254], [4.22, 1.198, 14.264], [2.736, 2.677, 20.87], [2.74, 6.175, 20.868], [5.302, 6.581, 18.367], [5.509, 0.928, 22.63], [1.626, 0.925, 21.153], [2.659, 5.379, 15.397], [9.687, 1.741, 17.637], [7.988, 9.676, 20.875], [1.628, 7.926, 21.154], [1.494, 0.796, 19.112], [8.319, 7.923, 22.682], [0.26, 7.927, 22.627], [6.875, 4.426, 21.154], [7.434, 2.955, 16.821], [5.621, 10.36, 14.54], [4.315, 2.573, 18.676], [8.319, 6.232, 17.127], [4.702, 4.555, 18.223], [2.584, 2.602, 17.621], [9.016, 5.346, 16.092], [1.208, 6.309, 13.875], [6.087, 9.887, 18.328], [3.571, 6.802, 14.094], [4.764, 8.81, 15.287], [5.951, 3.954, 11.214], [4.469, 7.389, 15.278], [6.868, 9.254, 13.407], [1.103, 10.079, 15.327], [1.807, 8.813, 14.036], [9.382, 2.743, 15.039], [7.154, 1.432, 14.37], [0.574, 2.91, 13.646], [8.759, 9.311, 13.349], [4.986, 2.37, 16.864], [6.978, 2.766, 13.62], [4.64, 4.012, 11.931]]}, "run_times": ["melt and quench of 2 cells with the learned potential PET-MAD, 64 runs (164 atoms): 2,131 to 5,766 s each on 4 vCPUs (AMD EPYC, Intel Xeon).", "r²SCAN relaxation, 128 runs (164 atoms): 101 to 643 s each on 16 vCPUs (AMD EPYC, Intel Xeon).", "HSE06 single point, 4 runs (164 atoms): 531 to 794 s each on 16 vCPUs (AMD EPYC, Intel Xeon)."]}